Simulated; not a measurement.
{"formula": "LiCaCrF6", "space_group": "P-31c", "property": "band gap", "method": {"name": "HSE06, without phonons or spin–orbit coupling", "program": "dft", "known_error": "In our tests on 44 magnetic insulators of 3d metals, HSE06 missed the measured gap, mostly an edge of absorption, by 0.7 eV on average, and was usually too wide."}, "notes": ["The least direct gap is taken within one spin.", "HSE06's band edges were sought on its k-mesh, at points where the ground state's bands lie at or near their edges, and where its own levels pointed to a narrower gap. So a place that symmetry doesn't fix is usually taken from those bands, and is only rough.", "Excitations within a partly filled d shell can absorb light far below this gap.", "Coordinates of k are in the reciprocal axes of the conventional cell.", "The remaining notes are on the crystal's structure and ground state.", "r²SCAN+U can choose the wrong magnetic order, or give one to a crystal that really has none."], "caution": "The crystal's structure or ground state is in some doubt; see the notes after the results.", "values": {"band_gap_eV": 6.05, "gap_type": "indirect, but nearly direct", "valence_top_at": "near k = (0.5, 0, 0.3)", "conduction_bottom_at": "near k = (0.25, 0.21, 0.33)", "least_direct_gap_eV": 6.06, "least_direct_gap_at": "M", "sizes_of_the_largest_moments_within_atomic_spheres_μB": {"Cr": 2.43}}, "structure": {"cell": {"a": 5.085, "c": 9.791}, "sites": [["Li", "2c", "1/3", "2/3", 0.25], ["Ca", "2b", 0, 0, 0], ["Cr", "2d", "2/3", "1/3", 0.25], ["F", "12i", 0.0147, 0.3633, 0.6404]], "relaxed_in": "r²SCAN+U (U = 1 eV on Cr)", "starting_structure": "a calculated one from the Materials Project"}, "ground_state": {"method": "r²SCAN+U", "program": "dft", "energy_above_hull_meV_per_atom": 0, "band_gap_eV": 4.27, "magnetic_order": "ferromagnetic", "kind_of_order_is_decided_in_this_method": false}, "notes_on_the_results": {"notes": ["Both edges belong to the majority spin.", "The remaining notes are on the crystal's structure and ground state.", "The magnetic order is undecided, since the lowest states are too close to rank with confidence.", "The gap depends on the order: in r²SCAN+U and on the same k-points, another state, with opposed spins and no net moment, has a gap that is 0.06 eV wider."]}, "run_times": {"this_property": ["HSE06 single point with band energies (18 atoms, 32 k-points, bands at 4 k-points, spin-polarised): 33 s on 16 vCPUs (AMD EPYC)."]}}